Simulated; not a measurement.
{"formula": "Ca4CuZn3", "space_group": "Pmm2", "property": "orbital make-up of the electronic states", "method": {"name": "r²SCAN, with Löwdin's projections of the states", "program": "our DFT code", "known_error": "In our tests on 61 crystals, our DFT code and VASP agreed within 0.05 eV on a centre and 1 point on a share nine times in ten, but another choice of orbitals often changes a share by 10 to 60% of itself, and typically moves a centre by 0.1 eV, or by 0.3 for an early metal's d and 0.7 for a metal's p."}, "notes": ["Our DFT code projects the states on free atoms' orbitals, made orthogonal by Löwdin's method, and our own script averages over energy, so counts and shares are approximate.", "A shell's centre is the mean energy of the middle 80% of its filled states, over all its element's atoms, and its marks are the means around their 10% and 90% points. Its count includes its share of the bonds, so a formally empty shell has one too.", "In our tests against measurement (in arXiv:1505.05245 and arXiv:2007.11150), r²SCAN put the d states of Zn and Cd 1.6 to 3.2 eV too high.", "Energies are from the Fermi level, and states are counted down to −12 eV, or −17 for Zn 3d. A shell may have gaps between its marks, so its centre is a mean and needn't be a level. Weight in a distant band can pull a mark far out, and the centre too.", "Densities of states are of both spins, and are converged to about 5%, except beside narrow peaks and in dips. Those at the Fermi level are averaged over about 0.1 eV, so beside a steep edge they take in its tail.", "The empty d shell of Ca is projected on for the shares, and not for the counts.", "The d shell of Ca is wide enough to take in part of the neighbours' states, so its weight at the Fermi level can be too high."], "caution": "Some of these results are doubtful; see the notes after them.", "values": {"filled_shells": {"Cu 3d": {"electrons_per_atom": 9.9, "centre_eV": -3.04, "lower_mark_eV": -3.3, "upper_mark_eV": -2.7}, "Zn 3d": {"electrons_per_atom": 10.0, "centre_eV": -7.38, "lower_mark_eV": -7.6, "upper_mark_eV": -7.1}}, "states_at_the_fermi_level_per_eV_per_atom": 0.67, "mean_states_per_eV_per_atom_in_ranges_from_the_fermi_level": {"−1.5 to 0 eV": 0.48, "−0.3 to 0 eV": 0.63, "0 to 0.3 eV": 0.74, "0 to 1.5 eV": 0.82}, "shares_at_the_fermi_level_percent": {"Ca 3d": 48, "Cu 3d": 1, "the rest": 50}, "states_at_the_fermi_level_per_eV_per_atom_of_its_element": {"Ca 3d": 0.65, "Cu 3d": 0.056, "Zn 3d": 0.006}}, "structure": {"cell": {"a": 4.266, "b": 4.328, "c": 11.078}, "sites": [["Ca", "1a", 0, 0, 0], ["Ca", "1b", 0, 0.5, 0.2955], ["Ca", "1c", 0.5, 0, 0.5097], ["Ca", "1d", 0.5, 0.5, 0.7925], ["Cu", "1a", 0, 0, 0.7059], ["Zn", "1b", 0, 0.5, 0.5937], ["Zn", "1c", 0.5, 0, 0.2112], ["Zn", "1d", 0.5, 0.5, 0.0861]], "relaxed_in": "r²SCAN", "starting_structure": "a calculated one from the Alexandria database"}, "ground_state": {"method": "r²SCAN", "program": "our DFT code", "energy_above_hull_meV_per_atom": 2, "magnetic_order": "none"}, "notes_on_the_results": {"notes": ["Within 1.5 eV of the Fermi level the density of states, per eV and atom and averaged over about 0.1 eV, is highest (1.00) at +1.25 eV. Within 1.5 eV of the Fermi level it is lowest (0.35) at −1.15 eV.", "The rest of the states lies in shells that aren't named, such as most elements' outer s, or in no orbital, as between the atoms. At the Fermi level it is so large that the named shells are a poor description. Most metals' empty p shells aren't projected on, so their neighbours' counts and shares take in part of that weight."]}, "run_times": {"this_property": ["Our DFT code, r²SCAN single point with density of states, 2 runs (8 atoms, 256 k-points, 1,440-point k-mesh for the density of states): 44 to 58 s each on 16 vCPUs.", "Of these, the runs added for the analysis of the shells (methods run: r²SCAN) used 12 vCPU-minutes.", "Of these, the runs added for the analysis of the Fermi level (methods run: r²SCAN) used 15 vCPU-minutes.", "A calculation may also rest on runs that weren't added for it."]}}